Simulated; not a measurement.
{"material": "amorphous SiO₂/largely crystalline HfO₂ with an oxide layer of 50% Be and 50% C, at 3.6×10¹⁴ cations/cm²", "family": "thinner and thicker dipole layers between amorphous silica and largely crystalline hafnia", "design": {"dopant": "Be", "codopant": "C", "share": 50, "cations": 4}, "added_cations_1e14_per_cm2": {"Be": 1.81, "C": 1.81}, "method": "Learned potentials made this structure. NEP89 quenched the two films, and PET-MAD relaxed them, and then, with every mass set to 25 u, melted the middle of the stack at 5000 K, held it at 3200 K for 4.5 ps, cooled it to 1400 K in 9 ps and then to 100 K, and relaxed it. r²SCAN at 500 eV (PAW, Γ point, dipole correction) then relaxed it for up to 12 steps, towards 0.12 eV/Å. Atoms tagged 0 stayed where the potentials put them, and those tagged 2 moved as one body. The undoped stacks' and crystalline oxides' values were calculated beforehand in the DFT code, with the same PAW files. A threshold shift is the vacuum step of a blank, which is the same stack with a layer of HfO₂, less this stack's. In trials with C alone, at eight cations a cell, no chain of bonds joined the silica to the hafnia in 12 of 16 cells. The shift of such a cell is that of two separate faces with the oxide between them, and not of a bonded gate stack. About half of the carbon was free CO₂. The blank's layer has as many cations as this one. What HSE06 adds to the blank is taken from a blank with eight. No cell was tested for whether bonds still join the silica to the hafnia.", "check_against_measurements": "At this dose the method failed its check. With La, Al and Y, mean shifts from the blank were 0.165 V off, where predicting no shift gives 0.166, though the three came out in the measured order. From the stack with no layer, which wasn't the check's zero, they were 0.05 V off. The measured values were interpolated or scaled from other doses, and the other elements and quantities are unchecked at this one. No measured shift was compared for Be. No measured shift was compared for C.", "limits": "There is no silicon channel, gate metal or fixed charge, and the layer was put at the interface by hand. The potentials have no explicit long-range electrostatics. PET-MAD's energies favour large dipoles more than r²SCAN's do, so it probably exaggerates differences between layers. The slab's free faces can set its gap. The melt's height is fixed by an assumed volume for each oxide, which the added thickness mostly repeats.", "note": "This is one small glass. Its step scatters from glass to glass by 0.6 to 1.2 V, depending on the layer, so only the mean of many is a prediction. A state's shares are as the DFT code divides it among the atoms, and another division would give other shares.", "zero_of_the_shifts": "The blank only adds HfO₂ to HfO₂, which should shift nothing, yet its vacuum step lies 0.21 ± 0.05 V from that of the stack with no layer, for an unknown cause. So the zero of these shifts is unsure by about that much, and those from the blank were mostly more negative than the measured ones. This layer's mean shift is negative from the blank and positive from the stack with no layer, so the calculation doesn't show which way it moves a threshold.", "threshold_shift_of_all_cells_V": {"mean": -0.078, "standard_error": 0.097, "cells": 120, "mean_from_the_stack_with_no_layer": 0.145}, "r2SCAN": {"vacuum_step_hafnia_less_silica_eV": -1.742, "slab_gap_eV": 4.115, "highest_filled_state_shares": {"O": 0.95, "Si": 0.02, "Hf": 0.0, "C": 0.03, "Be": 0.0}, "lowest_empty_state_shares": {"O": 0.39, "Si": 0.0, "Hf": 0.6, "C": 0.0, "Be": 0.0}, "threshold_shift_V": -0.133, "largest_force_left_eV_per_angstrom": 0.113, "dopants": {"Be": {"effective_coordination_number": 2.82, "oxygen_bond_angstrom": 1.571, "share_of_its_oxygens_on_Si": 0.67, "share_of_its_oxygens_on_Hf": 0.67}, "C": {"effective_coordination_number": 2.83, "oxygen_bond_angstrom": 1.276, "share_of_its_oxygens_on_Si": 0.33, "share_of_its_oxygens_on_Hf": 0.5}}, "Si_O_Si_bridges": 42, "oxygens_on_one_Si": 12, "O_O_bonds": 0}, "structure_from_the_learned_potentials": {"cell_angstrom": [10.5, 10.5, 28.0], "elements": "O Si Si Si O O O Si O O O Si Si O Si O Si Si Si O Si O O Si O O O Si Si O O O O O Si O O Si O O Si O O O O Si O O Si O O O O Si O Si O O O Si Si O O Si O O O O O O O O Hf O O Hf O O O O Hf O O Hf Hf O Hf O O O Hf O Hf O O O O O Hf O Hf O O O Hf O O Hf O O Hf Hf O O Hf O O O O Hf Hf O O O O Hf O Hf O O Hf O O O Hf O O O Hf O Hf O O Hf O O O C O O Be Be C O", "tags": "1110001111100100011011100101100111000101100000110010101100000111001000012121221112122112221111122121211122121111212222112211112222121122222211211111111111", "positions_angstrom": [[2.964, 1.618, 11.704], [4.365, 2.27, 11.098], [6.371, 7.453, 9.318], [1.159, 3.825, 6.108], [6.919, 7.622, 6.124], [6.469, 1.469, 6.346], [10.4, 4.094, 10.026], [9.383, 3.688, 11.214], [10.482, 1.879, 14.992], [7.544, 0.283, 11.24], [2.152, 10.181, 13.497], [8.874, 3.632, 6.434], [10.361, 4.846, 8.609], [4.455, 1.605, 15.537], [3.841, 4.795, 5.912], [1.033, 4.197, 7.695], [7.846, 0.888, 7.023], [8.277, 1.176, 10.074], [4.588, 9.947, 10.106], [4.77, 3.497, 5.513], [7.613, 6.208, 11.932], [9.848, 0.905, 10.098], [10.438, 8.456, 14.122], [8.081, 8.376, 7.008], [1.217, 0.791, 8.345], [8.724, 5.036, 11.749], [1.856, 8.238, 7.526], [2.537, 0.059, 11.933], [0.516, 10.463, 9.551], [8.982, 2.022, 6.727], [10.392, 9.069, 8.978], [5.25, 2.836, 12.286], [5.577, 8.686, 9.993], [5.094, 4.473, 15.128], [2.26, 1.358, 7.243], [3.602, 4.779, 7.511], [3.718, 9.927, 8.736], [0.365, 2.991, 13.908], [2.317, 4.683, 5.32], [8.21, 2.725, 10.592], [1.68, 4.349, 15.362], [7.567, 8.204, 8.567], [1.594, 2.268, 6.094], [10.159, 4.002, 5.482], [4.715, 6.122, 5.591], [6.066, 3.047, 6.396], [2.418, 5.721, 15.585], [5.068, 1.01, 10.267], [0.318, 7.854, 8.002], [0.245, 6.421, 8.775], [1.356, 10.159, 10.898], [8.157, 9.908, 6.467], [1.979, 3.372, 14.067], [4.162, 3.597, 8.454], [10.226, 2.979, 12.436], [3.058, 7.193, 15.218], [7.372, 3.883, 5.872], [3.384, 2.216, 8.055], [7.768, 0.681, 8.608], [3.17, 9.232, 7.359], [5.41, 7.195, 6.6], [4.092, 3.55, 10.069], [6.955, 6.505, 10.469], [8.892, 8.566, 13.664], [5.585, 6.609, 8.116], [2.811, 0.039, 6.466], [3.773, 9.628, 11.467], [9.612, 7.793, 6.881], [8.996, 4.578, 7.756], [4.389, 8.449, 6.669], [5.712, 3.369, 7.968], [0.039, 4.436, 14.856], [4.104, 0.039, 22.251], [4.587, 7.104, 15.848], [5.576, 0.04, 20.866], [2.916, 0.24, 18.555], [2.811, 8.797, 22.624], [8.096, 7.039, 20.672], [4.093, 2.012, 18.444], [1.837, 0.373, 16.788], [8.316, 10.392, 18.467], [8.1, 3.54, 20.673], [9.395, 8.5, 18.276], [4.104, 3.54, 22.254], [6.688, 5.293, 21.158], [9.845, 10.472, 16.975], [0.173, 1.821, 17.093], [5.571, 7.041, 20.864], [0.005, 1.79, 22.674], [0.004, 8.791, 22.677], [5.597, 1.494, 17.159], [6.872, 6.937, 16.923], [8.008, 3.348, 18.518], [9.32, 3.473, 16.958], [1.744, 3.462, 16.749], [2.851, 0.041, 20.666], [5.252, 8.789, 22.679], [1.562, 1.849, 18.927], [9.356, 3.54, 22.255], [2.309, 8.49, 15.987], [1.438, 5.294, 21.152], [0.8, 6.778, 17.51], [4.913, 9.46, 14.681], [9.687, 5.692, 18.594], [1.441, 1.792, 21.151], [0.32, 7.043, 20.861], [6.466, 5.622, 12.876], [6.691, 1.79, 21.159], [1.317, 5.156, 18.939], [9.343, 1.706, 18.68], [3.387, 10.476, 15.3], [7.991, 7.09, 18.607], [5.576, 3.541, 20.867], [4.135, 4.943, 18.054], [1.44, 8.792, 21.15], [0.325, 0.042, 20.861], [0.002, 5.292, 22.677], [5.249, 5.291, 22.68], [8.407, 7.48, 12.546], [2.834, 3.614, 18.536], [9.354, 7.041, 22.254], [8.102, 0.034, 20.674], [7.062, 5.223, 18.953], [7.794, 8.541, 14.857], [6.484, 3.374, 17.135], [6.179, 8.71, 15.948], [2.849, 3.542, 20.67], [9.359, 0.038, 22.253], [8.062, 5.293, 22.628], [8.065, 1.792, 22.629], [0.655, 8.91, 17.206], [2.809, 5.296, 22.623], [2.582, 7.548, 13.731], [8.8, 10.043, 12.904], [6.689, 8.791, 21.157], [2.844, 7.05, 20.668], [0.323, 3.543, 20.862], [2.812, 1.793, 22.623], [4.101, 7.042, 22.252], [5.252, 1.79, 22.68], [5.575, 5.3, 16.807], [1.631, 9.153, 18.888], [8.062, 8.79, 22.63], [6.235, 3.858, 13.696], [6.976, 8.795, 19.057], [6.865, 1.64, 18.982], [6.969, 10.45, 16.887], [7.845, 0.383, 12.56], [7.321, 1.167, 13.31], [4.366, 10.117, 17.297], [1.452, 8.603, 13.765], [9.111, 3.931, 15.499], [0.415, 5.906, 18.324], [7.957, 3.77, 14.59]]}, "structure_after_r2SCAN": {"cell_angstrom": [10.5, 10.5, 28.0], "elements": "O Si Si Si O O O Si O O O Si Si O Si O Si Si Si O Si O O Si O O O Si Si O O O O O Si O O Si O O Si O O O O Si O O Si O O O O Si O Si O O O Si Si O O Si O O O O O O O O Hf O O Hf O O O O Hf O O Hf Hf O Hf O O O Hf O Hf O O O O O Hf O Hf O O O Hf O O Hf O O Hf Hf O O Hf O O O O Hf Hf O O O O Hf O Hf O O Hf O O O Hf O O O Hf O Hf O O Hf O O O C O O Be Be C O", "tags": "1110001111100100011011100101100111000101100000110010101100000111001000012121221112122112221111122121211122121111212222112211112222121122222211211111111111", "positions_angstrom": [[2.917, 1.58, 11.698], [4.31, 2.239, 11.077], [6.362, 7.465, 9.304], [1.159, 3.825, 6.108], [6.919, 7.622, 6.124], [6.469, 1.469, 6.346], [10.291, 4.164, 10.053], [9.19, 3.698, 11.134], [10.112, 1.839, 14.816], [7.538, 0.271, 11.203], [1.895, 10.145, 13.389], [8.874, 3.632, 6.434], [10.361, 4.846, 8.609], [4.018, 1.616, 15.354], [3.841, 4.795, 5.912], [1.033, 4.197, 7.695], [7.846, 0.888, 7.023], [8.248, 1.181, 10.052], [4.559, 9.924, 10.117], [4.77, 3.497, 5.513], [7.528, 6.256, 11.936], [9.828, 0.955, 10.076], [10.2, 8.507, 14.411], [8.081, 8.376, 7.008], [1.217, 0.791, 8.345], [8.493, 4.958, 11.809], [1.856, 8.238, 7.526], [2.454, 0.023, 11.881], [0.468, 10.482, 9.518], [8.982, 2.022, 6.727], [10.392, 9.069, 8.978], [5.203, 2.826, 12.248], [5.56, 8.673, 10.008], [4.696, 4.542, 14.953], [2.26, 1.358, 7.243], [3.602, 4.779, 7.511], [3.718, 9.927, 8.736], [0.063, 2.936, 13.765], [2.317, 4.683, 5.32], [8.069, 2.744, 10.444], [1.344, 4.325, 15.179], [7.567, 8.204, 8.567], [1.594, 2.268, 6.094], [10.159, 4.002, 5.482], [4.715, 6.122, 5.591], [6.066, 3.047, 6.396], [2.076, 5.69, 15.432], [5.037, 0.984, 10.283], [0.318, 7.854, 8.002], [0.245, 6.421, 8.775], [1.312, 10.136, 10.833], [8.157, 9.908, 6.467], [1.666, 3.333, 13.908], [4.162, 3.597, 8.454], [9.975, 2.868, 12.295], [2.717, 7.157, 15.062], [7.372, 3.883, 5.872], [3.384, 2.216, 8.055], [7.768, 0.681, 8.608], [3.17, 9.232, 7.359], [5.41, 7.195, 6.6], [4.054, 3.534, 10.066], [6.99, 6.527, 10.433], [8.716, 8.574, 13.703], [5.585, 6.609, 8.116], [2.811, 0.039, 6.466], [3.71, 9.6, 11.462], [9.612, 7.793, 6.881], [8.996, 4.578, 7.756], [4.389, 8.449, 6.669], [5.712, 3.369, 7.968], [-0.286, 4.407, 14.659], [3.525, 0.007, 21.979], [4.214, 7.102, 15.742], [4.997, 0.008, 20.594], [2.381, 0.168, 18.302], [2.232, 8.764, 22.351], [7.517, 7.006, 20.4], [3.578, 1.963, 18.229], [1.378, 0.335, 16.519], [7.84, 10.356, 18.216], [7.521, 3.507, 20.401], [8.896, 8.479, 17.985], [3.525, 3.507, 21.982], [6.109, 5.26, 20.885], [9.372, 10.46, 16.742], [-0.274, 1.783, 16.899], [4.992, 7.008, 20.592], [-0.574, 1.757, 22.402], [-0.574, 8.758, 22.404], [5.127, 1.49, 16.984], [6.534, 6.866, 16.626], [7.546, 3.331, 18.265], [8.946, 3.484, 16.781], [1.335, 3.418, 16.543], [2.272, 0.008, 20.393], [4.673, 8.756, 22.407], [1.039, 1.799, 18.677], [8.777, 3.507, 21.982], [1.962, 8.46, 15.795], [0.859, 5.262, 20.88], [0.212, 6.692, 17.151], [4.575, 9.438, 14.504], [9.177, 5.652, 18.388], [0.862, 1.759, 20.878], [-0.259, 7.01, 20.589], [6.257, 5.878, 12.832], [6.112, 1.757, 20.887], [0.823, 5.158, 18.657], [8.828, 1.673, 18.448], [3.044, 10.451, 15.159], [7.529, 7.065, 18.35], [4.997, 3.508, 20.595], [3.681, 4.909, 17.875], [0.861, 8.76, 20.877], [-0.254, 0.009, 20.588], [-0.576, 5.259, 22.404], [4.67, 5.259, 22.408], [8.444, 7.429, 12.581], [2.378, 3.582, 18.303], [8.775, 7.008, 21.981], [7.523, 0.001, 20.401], [6.515, 5.206, 18.672], [7.49, 8.583, 14.739], [6.05, 3.338, 16.891], [5.811, 8.691, 15.769], [2.27, 3.51, 20.398], [8.78, 0.005, 21.981], [7.483, 5.26, 22.355], [7.486, 1.76, 22.356], [0.134, 8.851, 16.819], [2.23, 5.264, 22.351], [2.249, 7.493, 13.569], [8.779, 9.987, 12.849], [6.11, 8.758, 20.885], [2.265, 7.017, 20.395], [-0.256, 3.51, 20.589], [2.233, 1.76, 22.35], [3.522, 7.009, 21.98], [4.674, 1.757, 22.407], [5.161, 5.298, 16.672], [1.08, 9.1, 18.571], [7.483, 8.757, 22.358], [5.948, 4.082, 13.568], [6.448, 8.749, 18.76], [6.36, 1.631, 18.754], [6.517, 10.468, 16.659], [7.774, 0.301, 12.533], [7.153, 0.964, 13.312], [3.921, 10.099, 17.12], [1.21, 8.612, 13.8], [8.794, 3.975, 15.337], [-0.106, 5.862, 18.04], [7.611, 3.862, 14.476]]}, "run_times": ["melt and quench of 2 cells with the learned potential PET-MAD, 64 runs (154 atoms): 2,190 to 4,213 s each on 4 vCPUs (AMD EPYC, Intel Xeon).", "r²SCAN relaxation, 121 runs (154 atoms): 111 to 4,008 s each on 16 vCPUs (AMD EPYC, Intel Xeon).", "HSE06 single point, 4 runs (154 atoms): 328 to 388 s each on 16 vCPUs (AMD EPYC)."]}